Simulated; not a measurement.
{"formula": "Ba4SrGa5Sn", "space_group": "P-6m2", "property": "Bader charges", "method": {"name": "r²SCAN, with Bader's analysis of the density", "program": "our DFT code", "known_error": "In our tests on over 100 crystals, our DFT code's and VASP's mean charges of an element differed by 0.01 e in the median, and by about 0.3 e at most, in perchlorates, where our DFT code's match a calculation with all the electrons."}, "notes": ["Sites are numbered by element in the order of the structure's list, and are given only where an element's atoms differ by 0.05 e or more.", "A Bader charge is not an oxidation state: in a salt it's usually smaller, and in an alloy it also counts how the atoms share the space.", "Our own script averages the atoms' charges, and gives any maximum of the density on a bond between two like atoms of a non-metal or metalloid to those atoms.", "Electrons between the atoms, as in an electride, count as an atom's unless the density has a maximum there.", "The values leave out spin–orbit coupling."], "structure": {"cell": {"a": 5.958, "c": 10.861}, "sites": [["Ba", "2g", 0, 0, 0.3302], ["Ba", "2h", "1/3", "2/3", 0.204], ["Sr", "1e", "2/3", "1/3", 0], ["Ga", "2i", "2/3", "1/3", 0.3269], ["Ga", "3k", 0.485, 0.515, 0.5], ["Sn", "1a", 0, 0, 0]], "relaxed_in": "r²SCAN", "starting_structure": "a calculated one from the Open Quantum Materials Database"}, "values": {"mean_charges_e": {"Ba": 1.09, "Sr": 1.3, "Ga": -0.68, "Sn": -2.28}, "charges_of_unlike_sites_e": {"Ba1": 1.06, "Ba2": 1.12, "Ga1": -0.88, "Ga2": -0.54}, "mean_basin_volumes_Å3": {"Ba": 29.6, "Sr": 23.6, "Ga": 26.1, "Sn": 61.5}}, "ground_state": {"method": "r²SCAN", "program": "our DFT code", "energy_above_hull_meV_per_atom": 12, "magnetic_order": "none"}, "run_times": {"this_property": ["Our DFT code, r²SCAN single point with Bader charges (11 atoms, 405 k-points): 31 s on 4 vCPUs (AMD EPYC)."]}}